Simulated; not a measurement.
{"step": "IrH(PF3)* → IrH* + PF3*", "face": "IrSi(011)", "about": "Part of a network of reactions for the thermal atomic layer deposition of IrSi on itself. The slab was cut from the crystal at rev-vdW-DF2's lattice (a = 5.556, b = 3.295, c = 6.265 Å), and is 7.4 Å thick, with its lowest 50% of atoms held and Si outermost. In rev-vdW-DF2 it had the lowest surface energy, by only 1 to 3%, of 38 endings of 9 low-index faces that aren't polar, each in its smallest cell, at chemical potentials midway between those of the film's equilibria with its two neighbouring solids. In rev-vdW-DF2's tests of this slab with Cl, CO and an adatom, a finer k-mesh than the energies' moved an energy of adsorption by up to 0.03 eV (1.6%), and more held layers by 0.07 eV (4.1%), where the percentages are of those energies' mean size.", "method": "Plane-wave PAW DFT in our DFT code. rev-vdW-DF2 made the structures and vibrations, from starts that learned potentials proposed, and r²SCAN+rVV10, optB88-vdW and RPBE are single points on those structures. optB88-vdW is close kin to rev-vdW-DF2, so their agreement shows little, and RPBE has no dispersion, so it binds large fragments too weakly. A star marks what is adsorbed. Each fragment is alone in its cell on a clean face, where a film that grows is crowded and rough. Energies are electronic, with no zero-point energy unless they say so. The slab is Ir48Si48, with its lowest 48 atoms held, in a cell of 1.57 nm² by 25 Å, with a dipole correction. Its k-mesh is 2×2 shifted for structures and 2×2 shifted for energies, which are extrapolated from a Gaussian smearing of 0.2 eV. Each energy had a search for lower electronic states. rev-vdW-DF2's also tested for a magnet, and the other methods have spin only where it found one. Wavenumbers are with the slab held still, so by the reduced mass the stretch of a bond to one of its atoms is too low, by up to about half where that atom is much the lighter. Reactants and products are each at their lowest found, and apart, from runs that aren't among those timed here. Atoms count as bonded within 1.22 times the sum of their covalent radii plus 0.1 Å, and hollows of different stacking aren't told apart.", "search": "The learned potential PET-MAD began 18 scans and 40 guesses with the bonds half made, and refined the lowest, which it also tried at 24 other places. Another learned potential climbed from 32 copies of the lowest tops. DFT tried 3 of the lowest paths, and a lower one may exist. Moves between sites and conformers are taken to be faster than the step. One calculator jumped between all these structures, which is the likely cause of any warning on its trajectory's energy.", "known_errors": ["Against 15 barriers of small molecules on Ru, Rh, Ir and NiAl, derived from measurements (three are those of functionals that match molecular beams, one of them RPBE), the mean absolute error was 0.41 eV (46% of the mean size) in rev-vdW-DF2, 0.50 (55%) in r²SCAN+rVV10, 0.35 (39%) in optB88-vdW and 0.16 (18%) in RPBE. On average rev-vdW-DF2 put the 7 from the gas 0.56 eV (77%) too low, the 5 splittings on the surface 0.29 eV (31%) too low and the 3 recombinations 0.28 eV (22%) too high. In rev-vdW-DF2, 29 differences between them of over 0.2 eV (0.87 on average) were 58% off, and 86% had the right sign. So rev-vdW-DF2 missed our pass mark (0.2 eV and 25%, with differences under 50% off and 85% right in sign). RPBE met it. Trends between faces are barely tested. No measured case had a halogen, a precursor or a large ligand, or was on Mo or a silicide.", "In all 26 whole reactions that were checked against tabulated enthalpies (of metal halides, carbonyls and RuO₄), all four methods put the way from the gaseous precursor to the film too far uphill, by a mean 1.6 to 1.9 eV a molecule (47% to 57% of the mean size). Their spread doesn't show this error, and how it's shared among the steps is unknown.", "A random 162 steps were searched again on PET-MAD alone, about three times as hard and from another seed. In rev-vdW-DF2 its top was over 0.1 eV lower (about 14% of a typical barrier) in 24, and that much higher in 11. Only 10 of the lower ones were converged saddles that lead to the products, and those were at most 0.5 eV lower.", "As a test of the program alone, VASP made r²SCAN+rVV10 single points on the same structures for 1099 steps of smaller fragments without spin. Its barriers differed from our DFT code's by a mean 0.004 eV (0.6% of their mean size), and by at most 0.03."], "outcome": "On the lowest proposed path DFT couldn't converge this step's saddle, so the barrier is only an estimate, which may be too high or too low. The top is no stationary point: DFT relaxed it with its reacting coordinates held where PET-MAD's path was highest, and with springs on any other bond within the adsorbate that was about to part. ", "reaction_energy_eV": {"rev-vdW-DF2": 1.03, "r²SCAN+rVV10": 1.12, "optB88-vdW": 1.03, "RPBE": 1.14, "range": "0.11 eV, 10% of their mean size (0.09 eV without RPBE)", "signs": "agree"}, "in_rev-vdW-DF2": {"apart": {"IrH(PF3)*": "Ir to 4 Ir and 2 Si", "IrH*": "Ir to 4 Ir and 2 Si", "PF3*": "P to 1 Ir"}, "at_the_top": {"bonds_to_the_slab_Å": {"Ir1–Si(s)": [2.3, 2.48], "Ir1–Ir(s)": [2.58], "P3–Ir(s)": [2.22]}, "own_bonds_Å": {"Ir1–P3": 2.84, "F2–P3": 1.59, "P3–F4": 1.61, "P3–F5": 1.58, "Ir1–H6": 1.6}, "bader_charge_e": -0.7, "bader_charges_e": {"Ir1": -0.52, "F2": -0.81, "P3": 2.33, "F4": -0.79, "F5": -0.8, "H6": -0.12}, "work_function_eV": {"clean": 4.95, "with_it": 5.1}, "d_band_centre_of_the_bonded_atoms_when_clean_eV": -2.11, "largest_move_of_a_slab_atom_Å": 0.44, "wavenumbers_cm-1": "45 55 58 77 99 148 174 194 206 306 360 390 484 512 730 769 793 2101"}}, "run_times": ["a search for a fragment's poses with the learned potential PET-MAD (102 atoms): 570 s on 16 vCPUs (AMD EPYC).", "a search for a step's saddles with the learned potential PET-MAD (102 atoms): 1,242 s on 16 vCPUs (AMD EPYC).", "rev-vdW-DF2 search for a saddle and its ends in our DFT code, with the learned potential PET-MAD choosing the steps (102 atoms): 5,592 s on 16 vCPUs (Intel Xeon).", "rev-vdW-DF2 relaxation of a slab in our DFT code (96 atoms): 55 s on 16 vCPUs (AMD EPYC).", "rev-vdW-DF2 single point on a slab in our DFT code, with a search for lower electronic states, 3 runs (96 to 102 atoms): 29 to 362 s each on 16 vCPUs (AMD EPYC).", "r²SCAN+rVV10 single point on a slab in our DFT code, with a search for lower electronic states, 2 runs (96 to 102 atoms): 116 to 166 s each on 16 vCPUs (AMD EPYC).", "optB88-vdW single point on a slab in our DFT code, with a search for lower electronic states, 2 runs (96 to 102 atoms): 31 to 40 s each on 16 vCPUs (AMD EPYC).", "RPBE single point on a slab in our DFT code, with a search for lower electronic states, 2 runs (96 to 102 atoms): 21 to 47 s each on 16 vCPUs (AMD EPYC, Intel Xeon).", "searches for saddles and their ends with a learned potential, and not DFT (102 atoms): 34 s on one shared H100.", "rev-vdW-DF2 force constants of an adsorbate by finite differences in our DFT code (102 atoms): 815 s on 16 vCPUs (AMD EPYC)."]}